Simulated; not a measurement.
{"formula": "BaTiV2O8", "space_group": "C2/m", "property": "electronic permittivity and Born charges", "method": {"name": "HSE06 perturbation theory, with the ions held, on the structure from r²SCAN", "program": "dft", "known_error": "In our tests of HSE06 on 19 crystals without moments, the electronic permittivity was typically 2% from the measured one, and at worst 35% too low."}, "notes": ["The indices and the reflectance, at normal incidence, hold well below the gap and above the vibrations, and the polarisability is by Clausius and Mossotti's relation. A single permittivity is a mean over directions, and the single index and the reflectance follow from the mean electronic permittivity. The principal indices are listed lowest first, and the birefringence is their spread.", "Tensors have x along a and y in the plane of a and b, and a Born tensor is that of the atom at its site's listed position, with a row for each direction of the field. An element's sites are numbered in the structure's order.", "The structure's stability wasn't tested in HSE06.", "The remaining notes are on the crystal's structure and ground state.", "In our tests on thirteen oxides of pentavalent V, the gap in r²SCAN was from 13% narrower than the measured one to 30% wider, and more often wider."], "structure": {"cell": {"a": 8.729, "b": 5.576, "c": 7.579, "beta": 93.56}, "sites": [["Ba", "2a", 0, 0, 0], ["Ti", "2c", 0, 0, 0.5], ["V", "4i", 0.369, 0, 0.7093], ["O", "4i", 0.2172, 0, 0.5583], ["O", "4i", 0.3131, 0, 0.9141], ["O", "8j", 0.0224, 0.2419, 0.3158]], "relaxed_in": "r²SCAN", "starting_structure": "a guess, made by putting other elements into another crystal's structure, and relaxing or resizing it with learned potentials"}, "values": {"electronic_permittivity": 3.86, "refractive_index": 1.96, "principal_refractive_indices": [1.898, 1.974, 2.02], "birefringence": 0.123, "reflectance_below_the_gap": 0.106, "electronic_polarisability_Å3_per_formula_unit": 21.4, "electronic_permittivity_tensor": [[3.89, 0, 0.05], [0, 4.08, 0], [0.05, 0, 3.61]], "born_charges_e": [{"site": "Ba", "mean": 2.84, "tensor": [[2.41, 0, 0.39], [0, 2.57, 0], [-0.31, 0, 3.54]]}, {"site": "Ti", "mean": 6.94, "tensor": [[7.76, 0, -2.03], [0, 7.67, 0], [1.48, 0, 5.38]]}, {"site": "V", "mean": 4.45, "tensor": [[4.52, 0, 0.88], [0, 4.96, 0], [-0.19, 0, 3.87]]}, {"site": "O1", "mean": -2.48, "tensor": [[-4.79, 0, -1.98], [0, -0.93, 0], [-1.88, 0, -1.71]]}, {"site": "O2", "mean": -1.69, "tensor": [[-1.23, 0, 0.44], [0, -0.89, 0], [0.94, 0, -2.95]]}, {"site": "O3", "mean": -2.59, "tensor": [[-1.79, -1.73, 0.74], [-1.56, -4.14, 1.21], [0.27, 0.83, -1.84]]}]}, "ground_state": {"method": "r²SCAN", "program": "dft", "energy_above_hull_meV_per_atom": 0, "magnetic_order": "none"}, "run_times": {"this_property": ["HSE06 single point (12 atoms, 24 k-points): 9 s on 16 vCPUs (Intel Xeon).", "HSE06 DFPT permittivity and Born charges with their ground state (12 atoms, 24 k-points, further k-points of its own for the field's response): 29 s on 16 vCPUs (AMD EPYC).", "Together these used 10 vCPU-minutes."]}}